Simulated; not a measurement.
{"formula": "HgSe", "space_group": "Pm-3n", "property": "optical response and colour of a metal", "method": {"name": "r²SCAN+rVV10", "program": "dft", "known_error": "In our tests on 21 metals, its reflectance near 633 nm missed the measured one by 4 percentage points in the median, but by 19 to 28 in copper, TiN and AuAl₂, and in an earlier test by 38 in VN."}, "notes": ["The spectrum is that of independent particles, without local fields or spin–orbit coupling. The free electrons' damping isn't calculated, but taken as 0.1 eV. The transitions between bands are smeared by 0.1 eV, and their lifetimes, which would smooth peaks and dips, are left out.", "A reflectance is a flat surface's at normal incidence, and the colour is that of its mirror reflection in daylight. They and ε are means over polarisations. The film is free-standing and has that mean ε, and the sunlight is AM1.5G. The sphere is far smaller than the wavelength, and a value for a range is a mean over photon energy. The dip is the lowest clear local minimum from 390 to 750 nm, and its place is only rough."], "caution": "Some of these results are doubtful; see the notes after them.", "values": {"unscreened_plasma_energy_of_free_electrons_eV": null, "lowest_plasmon_eV": null, "interband_onset_eV": null, "reflectance_percent": {"450 nm": 25, "550 nm": 21, "633 nm": 27, "650 nm": 27}, "permittivity_at_633_nm": {"ε1": 6.6, "ε2": 5.7}, "dip_in_reflectance": {"wavelength_nm": 520, "reflectance_percent": 20}, "interband_ε2": {"0.5 eV": 4.4, "0.75 eV": 4.1, "1 eV": 3.9, "1.25 eV": 3.9, "1.5 eV": 4.1, "2 eV": 5.8, "3 eV": 4.2, "5 eV": 2.8}, "colour_CIELAB": {"L*": 55, "a*": 9, "b*": -2, "C*": 9}, "sunlight_absorbed_by_an_opaque_piece_percent": 74, "daylight_through_a_10_nm_film_percent": 63, "absorption_of_a_small_sphere_in_water_um2_per_um3": {"400 to 700 nm": 11, "700 to 1350 nm": 4.1}, "mean_interband_ε2_from_800_to_2500_nm": 4.0}, "structure": {"cell": {"a": 7.574}, "sites": [["Hg", "6c", 0.25, 0, 0.5], ["Se", "6d", 0.25, 0.5, 0]], "relaxed_in": "r²SCAN+rVV10", "starting_structure": "a calculated one from the Alexandria database"}, "ground_state": {"method": "r²SCAN+rVV10", "program": "dft", "energy_above_hull_meV_per_atom": 151, "magnetic_order": "none"}, "notes_on_the_results": {"notes": ["In this method it is a semimetal, whose few free carriers depend on how the Fermi level is smeared. Their plasma energy comes out about 0.2 eV, which is too rough to count as a value, and the plasmon gets none either.", "Up to 8 eV, the mean ε₂ of the transitions between bands has 5 peaks, of which the lowest in energy and the most prominent are 5.8 at 2.0 eV, 9.0 at 3.8 eV, 6.2 at 5.7 eV and 7.1 at 6.7 eV. It is already over 1 at 0.3 eV, the lowest energy that is looked at, so no onset is given.", "Between 0.5 and 5 eV, a small sphere of it in water absorbs with its most prominent peak at 4.85 eV, where its cross-section for each volume is 73 μm² per μm³ and ε is −0.02 + 4.2i. The sphere's plasmon needs ε₁ near −3.5 and a small ε₂.", "The remaining notes are on the crystal's structure and ground state.", "The crystal lies 151 meV per atom above another structure of this formula, one from the Materials Project in space group P3_221.", "Another structure of this formula, a measured one (COD 9000047) in space group F-43m, lies 127 meV per atom below the crystal.", "The ground state's bands, in r²SCAN+rVV10, touch or overlap only slightly, and that functional can close a real gap."]}, "run_times": {"this_property": ["r²SCAN+rVV10 single point with independent-particle optics (12 atoms, 128 k-points, 224 bands, k·p interpolation between the k-points): 2.3 min on 4 vCPUs (Intel Xeon)."]}}